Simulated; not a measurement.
{"material": "amorphous SiO₂/largely crystalline HfO₂ with an oxide layer of 75% Ba and 25% V", "family": "dipole layers between amorphous silica and largely crystalline hafnia", "design": {"dopant": "V", "codopant": "Ba", "share": 75}, "added_cations_1e14_per_cm2": {"Ba": 5.44, "V": 1.81}, "method": "Learned potentials made this structure. NEP89 quenched the two films, and PET-MAD relaxed them, and then, with every mass set to 25 u, melted the middle of the stack at 5000 K, held it at 3200 K for 4.5 ps, cooled it to 1400 K in 9 ps and then to 100 K, and relaxed it. r²SCAN at 500 eV (PAW, Γ point, dipole correction) then relaxed it for up to 12 steps, towards 0.12 eV/Å. Atoms tagged 0 stayed where the potentials put them, and those tagged 2 moved as one body. The undoped stacks' and crystalline oxides' values were calculated beforehand in the DFT code, with the same PAW files. A threshold shift is the vacuum step of a blank, which is the same stack with a layer of HfO₂, less this stack's.", "check_against_measurements": "This method missed its check: for six elements, differences between mean shifts were 0.32 V off, where 0.25 was allowed and predicting no change gives 0.44. That supports a large change's direction, and not its size. The other quantities are unchecked. No measured shift was compared for Ba. No measured shift was compared for V.", "limits": "There is no silicon channel, gate metal or fixed charge, and the layer was put at the interface by hand. The potentials have no explicit long-range electrostatics. PET-MAD's energies favour large dipoles more than r²SCAN's do, so it probably exaggerates differences between layers. The slab's free faces can set its gap. The melt's height is fixed by an assumed volume for each oxide, which the added thickness mostly repeats.", "note": "This is one small glass. Its step scatters from glass to glass by 0.6 to 1.2 V, depending on the layer, so only the mean of many is a prediction. A state's shares are as the DFT code divides it among the atoms, and another division would give other shares.", "zero_of_the_shifts": "The blank only adds HfO₂ to HfO₂, which should shift nothing, yet its vacuum step lies 0.26 ± 0.05 V from that of the stack with no layer, for an unknown cause. So the zero of these shifts is unsure by about that much, and those from the blank were mostly more negative than the measured ones.", "threshold_shift_of_all_cells_V": {"mean": -1.229, "standard_error": 0.091, "cells": 128, "mean_from_the_stack_with_no_layer": -0.965}, "r2SCAN": {"vacuum_step_hafnia_less_silica_eV": -0.849, "slab_gap_eV": 2.097, "highest_filled_state_shares": {"O": 0.93, "Si": 0.0, "Hf": 0.04, "V": 0.03, "Ba": 0.0}, "lowest_empty_state_shares": {"O": 0.25, "Si": 0.01, "Hf": 0.02, "V": 0.72, "Ba": 0.0}, "threshold_shift_V": -0.428, "largest_force_left_eV_per_angstrom": 0.088, "dopants": {"Ba": {"effective_coordination_number": 5.39, "oxygen_bond_angstrom": 2.731, "share_of_its_oxygens_on_Si": 0.74, "share_of_its_oxygens_on_Hf": 0.43}, "V": {"effective_coordination_number": 4.78, "oxygen_bond_angstrom": 1.797, "share_of_its_oxygens_on_Si": 0.09, "share_of_its_oxygens_on_Hf": 0.82}}, "Si_O_Si_bridges": 40, "oxygens_on_one_Si": 16, "O_O_bonds": 0}, "structure_from_the_learned_potentials": {"cell_angstrom": [10.5, 10.5, 30.0], "elements": "O O O O O O Si O Si Si Si O O O O O Si Si Si O O O O O O Si Si Si O O O Si O O O O Si O O O O Si O O O O Si Si O O Si Si O O Si O O O O O Si Si Si Si O O O Si O O O Si O O Hf O O Hf Hf Hf O O O Hf O O O O Hf O O O Hf O O Hf O O O O Hf O Hf O O Hf O O O O O O Hf Hf Hf O Hf Hf O O O Hf Hf O Hf O O O Hf O Hf O O O O O O O O Hf Hf O O Hf V Ba O O Ba V O O Ba Ba O O O O O Ba Ba O O", "tags": "0100011001001011101011011001110111101000011011110111000011000001101010102222111211211221221221212221112212222111221111111222111212112121212222111111111111111111111", "positions_angstrom": [[2.609, 7.785, 8.368], [6.273, 5.693, 11.556], [5.663, 5.964, 8.585], [4.306, 8.141, 6.42], [8.296, 1.01, 6.256], [7.006, 8.12, 12.297], [8.522, 1.674, 16.329], [8.242, 5.737, 7.58], [5.286, 4.387, 8.519], [10.456, 6.056, 11.273], [10.488, 8.053, 6.534], [6.395, 3.799, 7.51], [3.824, 4.728, 12.479], [2.153, 3.563, 5.8], [5.203, 3.706, 9.959], [1.273, 9.765, 9.613], [2.566, 3.686, 11.99], [8.825, 5.439, 6.094], [1.239, 8.163, 9.212], [3.838, 4.085, 7.857], [3.498, 2.315, 11.794], [0.595, 5.888, 12.751], [0.274, 1.742, 6.09], [10.324, 4.707, 10.295], [5.881, 3.109, 12.282], [6.728, 1.001, 6.587], [0.624, 3.317, 6.334], [2.613, 0.911, 16.536], [7.623, 7.125, 9.824], [9.976, 0.359, 11.139], [6.477, 1.127, 8.215], [5.821, 0.168, 9.354], [1.349, 3.177, 12.863], [4.817, 9.791, 12.503], [3.507, 0.251, 17.793], [6.797, 8.0, 7.604], [0.895, 3.665, 9.537], [1.538, 8.068, 6.016], [9.853, 0.628, 8.284], [2.889, 5.972, 6.345], [6.051, 10.086, 6.163], [0.06, 6.383, 14.274], [0.834, 2.062, 9.828], [4.785, 4.361, 5.44], [4.96, 1.162, 10.266], [2.226, 4.132, 10.404], [4.918, 2.546, 11.034], [0.155, 0.551, 9.722], [9.567, 6.902, 5.796], [0.86, 7.239, 10.521], [6.38, 9.667, 12.099], [7.421, 6.836, 11.392], [9.976, 4.324, 5.764], [4.895, 9.647, 8.484], [7.15, 6.618, 8.397], [6.222, 2.207, 5.603], [8.49, 3.211, 15.715], [9.001, 5.872, 14.664], [7.487, 4.775, 5.331], [0.604, 3.731, 7.888], [3.409, 4.463, 6.323], [5.507, 8.925, 7.166], [6.265, 3.812, 5.889], [5.473, 4.747, 12.62], [1.086, 5.782, 15.349], [0.049, 7.833, 8.186], [7.223, 0.098, 13.122], [2.859, 7.511, 6.784], [8.932, 6.4, 11.748], [9.984, 9.557, 6.185], [6.714, 9.932, 10.48], [9.77, 0.587, 6.677], [8.895, 3.594, 22.655], [1.902, 8.845, 22.662], [7.145, 10.258, 23.14], [3.645, 1.199, 24.669], [0.146, 4.773, 20.936], [0.189, 0.644, 18.853], [1.947, 3.053, 20.591], [5.397, 2.346, 24.243], [5.864, 3.572, 16.082], [5.165, 7.032, 19.502], [3.65, 8.89, 24.62], [7.361, 4.92, 15.571], [2.48, 3.883, 18.898], [1.898, 6.123, 22.852], [7.148, 6.449, 24.665], [3.699, 4.707, 21.033], [7.147, 5.008, 23.139], [1.898, 3.595, 22.658], [5.399, 0.288, 19.815], [5.4, 3.592, 22.656], [3.646, 10.258, 23.144], [2.048, 1.111, 19.76], [8.897, 8.843, 22.659], [8.86, 8.708, 20.527], [0.148, 6.449, 24.667], [5.396, 0.871, 22.855], [7.147, 1.2, 24.665], [8.892, 7.208, 19.009], [7.032, 6.132, 19.188], [8.85, 4.783, 19.113], [8.896, 2.346, 24.24], [3.648, 3.64, 24.614], [2.561, 7.329, 19.697], [1.899, 7.594, 24.245], [1.897, 0.872, 22.854], [0.146, 1.2, 24.667], [3.649, 6.447, 24.665], [1.091, 9.351, 18.646], [7.309, 10.028, 21.048], [6.592, 9.095, 18.638], [0.147, 10.26, 23.143], [3.647, 5.008, 23.139], [7.218, 0.474, 18.746], [0.06, 10.06, 21.018], [5.482, 3.319, 20.521], [3.577, 5.78, 19.286], [7.077, 4.707, 20.987], [3.227, 2.415, 16.244], [5.473, 4.601, 18.938], [5.398, 7.595, 24.241], [1.897, 2.346, 24.243], [0.146, 8.891, 24.618], [5.646, 8.787, 20.449], [9.145, 1.799, 17.848], [2.831, 10.492, 15.235], [8.897, 0.87, 22.852], [1.734, 8.89, 20.488], [5.395, 8.843, 22.656], [4.375, 3.749, 17.263], [3.591, 9.727, 20.855], [5.398, 6.12, 22.85], [0.094, 7.435, 20.754], [7.145, 8.891, 24.615], [3.804, 2.144, 20.928], [7.147, 3.642, 24.617], [8.971, 10.05, 18.967], [0.144, 3.642, 24.614], [0.147, 5.01, 23.14], [8.898, 7.595, 24.244], [8.898, 6.122, 22.853], [0.124, 8.011, 14.388], [8.842, 3.417, 20.55], [10.192, 6.104, 19.612], [0.631, 3.847, 16.76], [10.482, 2.31, 20.174], [4.788, 2.276, 18.684], [1.976, 7.83, 16.633], [3.855, 0.924, 19.429], [1.119, 1.156, 17.096], [6.08, 5.167, 14.031], [2.34, 10.198, 12.607], [5.346, 1.323, 14.593], [7.116, 6.049, 17.134], [3.592, 5.59, 17.253], [7.079, 0.92, 16.715], [0.74, 6.006, 18.376], [9.266, 0.803, 15.213], [8.349, 8.89, 14.926], [9.4, 2.099, 12.856], [7.228, 7.468, 20.822], [7.248, 2.232, 20.075]]}, "structure_after_r2SCAN": {"cell_angstrom": [10.5, 10.5, 30.0], "elements": "O O O O O O Si O Si Si Si O O O O O Si Si Si O O O O O O Si Si Si O O O Si O O O O Si O O O O Si O O O O Si Si O O Si Si O O Si O O O O O Si Si Si Si O O O Si O O O Si O O Hf O O Hf Hf Hf O O O Hf O O O O Hf O O O Hf O O Hf O O O O Hf O Hf O O Hf O O O O O O Hf Hf Hf O Hf Hf O O O Hf Hf O Hf O O O Hf O Hf O O O O O O O O Hf Hf O O Hf V Ba O O Ba V O O Ba Ba O O O O O Ba Ba O O", "tags": "0100011001001011101011011001110111101000011011110111000011000001101010102222111211211221221221212221112212222111221111111222111212112121212222111111111111111111111", "positions_angstrom": [[2.609, 7.785, 8.368], [6.42, 5.598, 11.386], [5.663, 5.964, 8.585], [4.306, 8.141, 6.42], [8.296, 1.01, 6.256], [7.18, 8.002, 12.245], [8.968, 1.529, 15.963], [8.242, 5.737, 7.58], [5.286, 4.387, 8.519], [10.575, 6.064, 11.152], [10.488, 8.053, 6.534], [6.395, 3.799, 7.51], [3.983, 4.756, 12.431], [2.153, 3.563, 5.8], [5.235, 3.655, 9.923], [1.362, 9.824, 9.467], [2.689, 3.712, 12.01], [8.825, 5.439, 6.094], [1.255, 8.218, 9.162], [3.838, 4.085, 7.857], [3.576, 2.333, 11.75], [0.885, 5.811, 12.511], [0.274, 1.742, 6.09], [10.385, 4.763, 10.16], [6.001, 3.098, 12.242], [6.728, 1.001, 6.587], [0.624, 3.317, 6.334], [3.016, 0.676, 16.176], [7.759, 7.09, 9.776], [10.057, 0.165, 11.083], [6.477, 1.127, 8.215], [5.888, 0.117, 9.348], [1.556, 3.266, 13.026], [5.01, 9.587, 12.39], [3.974, 0.007, 17.367], [6.797, 8.0, 7.604], [0.934, 3.658, 9.522], [1.538, 8.068, 6.016], [9.853, 0.628, 8.284], [2.889, 5.972, 6.345], [6.051, 10.086, 6.163], [0.44, 6.395, 14.013], [0.752, 2.08, 9.89], [4.785, 4.361, 5.44], [5.17, 1.098, 10.386], [2.252, 4.096, 10.421], [5.005, 2.526, 11.033], [0.193, 0.522, 9.689], [9.567, 6.902, 5.796], [0.918, 7.338, 10.493], [6.556, 9.521, 11.955], [7.571, 6.74, 11.327], [9.976, 4.324, 5.764], [4.895, 9.647, 8.484], [7.15, 6.618, 8.397], [6.222, 2.207, 5.603], [8.944, 3.066, 15.356], [9.447, 5.815, 14.47], [7.487, 4.775, 5.331], [0.604, 3.731, 7.888], [3.409, 4.463, 6.323], [5.507, 8.925, 7.166], [6.265, 3.812, 5.889], [5.636, 4.739, 12.538], [1.573, 5.896, 15.014], [0.049, 7.833, 8.186], [7.459, -0.004, 12.88], [2.859, 7.511, 6.784], [9.077, 6.326, 11.718], [9.984, 9.557, 6.185], [6.838, 9.759, 10.324], [9.77, 0.587, 6.677], [9.418, 3.311, 22.136], [2.426, 8.562, 22.143], [7.669, 9.976, 22.621], [4.169, 0.916, 24.15], [0.678, 4.497, 20.409], [0.634, 0.404, 18.427], [2.44, 2.798, 20.082], [5.92, 2.063, 23.724], [6.322, 3.326, 15.586], [5.671, 6.742, 19.08], [4.174, 8.607, 24.101], [7.776, 4.776, 15.217], [3.013, 3.598, 18.395], [2.422, 5.84, 22.333], [7.672, 6.167, 24.145], [4.181, 4.443, 20.53], [7.67, 4.726, 22.62], [2.421, 3.312, 22.139], [5.913, 0.034, 19.395], [5.924, 3.309, 22.137], [4.17, 9.975, 22.624], [2.536, 0.845, 19.305], [9.42, 8.56, 22.139], [9.399, 8.42, 20.008], [0.672, 6.167, 24.148], [5.919, 0.589, 22.336], [7.671, 0.917, 24.146], [9.406, 6.926, 18.509], [7.543, 5.855, 18.78], [9.356, 4.51, 18.605], [9.42, 2.064, 23.721], [4.172, 3.358, 24.095], [3.119, 7.15, 19.023], [2.423, 7.311, 23.725], [2.421, 0.59, 22.335], [0.67, 0.918, 24.148], [4.172, 6.165, 24.146], [1.57, 9.126, 18.156], [7.854, 9.749, 20.515], [7.017, 8.858, 18.106], [0.671, 9.977, 22.624], [4.171, 4.726, 22.619], [7.699, 0.225, 18.308], [0.562, 9.782, 20.498], [5.985, 3.037, 20.024], [4.079, 5.515, 18.788], [7.595, 4.435, 20.486], [3.666, 2.153, 15.819], [5.966, 4.331, 18.467], [5.922, 7.312, 23.721], [2.421, 2.063, 23.723], [0.67, 8.608, 24.099], [6.155, 8.522, 19.935], [9.553, 1.605, 17.5], [3.148, 10.194, 14.915], [9.421, 0.587, 22.333], [2.233, 8.604, 19.956], [5.919, 8.561, 22.136], [4.872, 3.467, 16.824], [4.084, 9.478, 20.332], [5.922, 5.838, 22.331], [0.652, 7.144, 20.226], [7.668, 8.609, 24.096], [4.302, 1.872, 20.46], [7.671, 3.36, 24.097], [9.45, 9.752, 18.429], [0.668, 3.359, 24.094], [0.67, 4.727, 22.621], [9.421, 7.312, 23.724], [9.422, 5.839, 22.333], [0.478, 8.022, 13.929], [9.343, 3.135, 20.024], [10.709, 5.8, 19.094], [1.224, 3.659, 15.957], [10.984, 2.027, 19.765], [5.304, 1.985, 18.222], [2.735, 7.686, 16.312], [4.339, 0.645, 19.03], [1.542, 1.003, 16.715], [6.362, 5.27, 13.856], [2.333, 9.525, 12.559], [5.589, 1.04, 14.263], [7.504, 5.855, 16.754], [4.112, 5.313, 16.772], [7.548, 0.713, 16.281], [1.272, 5.682, 17.888], [9.761, 0.681, 14.854], [8.68, 8.816, 14.686], [9.595, 2.025, 12.644], [7.75, 7.218, 20.336], [7.735, 1.962, 19.635]]}, "run_times": ["melt and quench of 2 cells with the learned potential PET-MAD, 64 runs (163 atoms): 2,195 to 5,053 s each on 4 vCPUs (AMD EPYC, Intel Xeon).", "r²SCAN relaxation, 128 runs (163 atoms): 127 to 901 s each on 16 vCPUs (AMD EPYC, Intel Xeon).", "HSE06 single point, 4 runs (163 atoms): 440 to 866 s each on 16 vCPUs (AMD EPYC, Intel Xeon)."]}